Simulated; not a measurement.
{"formula": "NdSm2Tb5", "space_group": "Pbam", "property": "orbital make-up of the electronic states", "method": {"name": "r²SCAN, with Löwdin's projections of the states", "program": "our DFT code", "known_error": "In our tests on 61 crystals, our DFT code and VASP agreed within 0.05 eV on a centre and 1 point on a share nine times in ten, but another choice of orbitals often changes a share by 10 to 60% of itself, and typically moves a centre by 0.1 eV, or by 0.3 for an early metal's d and 0.7 for a metal's p."}, "notes": ["Our DFT code projects the states on free atoms' orbitals, made orthogonal by Löwdin's method, and our own script averages over energy, so counts and shares are approximate.", "A shell's centre is the mean energy of the middle 80% of its filled states, over all its element's atoms, and its marks are the means around their 10% and 90% points. Its count includes its share of the bonds, so a formally empty shell has one too.", "Energies are from the Fermi level, and states are counted down to −17 eV. A shell may have gaps between its marks, so its centre is a mean and needn't be a level. Weight in a distant band can pull a mark far out, and the centre too.", "Densities of states are of both spins, and are converged to about 5%, except beside narrow peaks and in dips. Those at the Fermi level are averaged over about 0.1 eV, so beside a steep edge they take in its tail.", "The rest of the states lies in shells that aren't named, such as most elements' outer s, or in no orbital, as between the atoms. Most metals' empty p shells aren't projected on, so their neighbours' counts and shares take in part of that weight.", "The d shells of Nd, Sm and Tb are wide enough to take in part of the neighbours' states, so their weight in the filled states and at the Fermi level can be too high.", "The remaining notes are on the crystal's structure and ground state.", "Nd, Sm and Tb are calculated as trivalent, with their 4f electrons held in the core, so those moments and levels are left out. Their PAW files are pslibrary's, regenerated with an added f projector that was set by agreement with VASP."], "structure": {"cell": {"a": 7.19, "b": 14.389, "c": 5.078}, "sites": [["Nd", "2a", 0, 0, 0], ["Sm", "4h", 0.2484, 0.3742, 0.5], ["Tb", "2c", 0, 0.5, 0], ["Tb", "4g", 0.0015, 0.7488, 0], ["Tb", "4h", 0.2508, 0.6256, 0.5]], "relaxed_in": "r²SCAN", "starting_structure": "a calculated one from the Alexandria database"}, "values": {"filled_shells": {"Nd 5d": {"electrons_per_atom": 2.4, "centre_eV": -0.99, "lower_mark_eV": -2.0, "upper_mark_eV": -0.2}, "Sm 5d": {"electrons_per_atom": 2.3, "centre_eV": -0.96, "lower_mark_eV": -2.0, "upper_mark_eV": -0.2}, "Tb 5d": {"electrons_per_atom": 2.1, "centre_eV": -0.93, "lower_mark_eV": -2.0, "upper_mark_eV": -0.2}}, "states_at_the_fermi_level_per_eV_per_atom": 1.27, "mean_states_per_eV_per_atom_in_ranges_from_the_fermi_level": {"−1.5 to 0 eV": 1.21, "−0.3 to 0 eV": 1.36, "0 to 0.3 eV": 1.27, "0 to 1.5 eV": 1.5}, "shares_at_the_fermi_level_percent": {"Tb 5d": 58, "Sm 5d": 23, "Nd 5d": 12, "the rest": 7}, "states_at_the_fermi_level_per_eV_per_atom_of_its_element": {"Nd 5d": 1.18, "Sm 5d": 1.15, "Tb 5d": 1.18}}, "ground_state": {"method": "r²SCAN", "program": "our DFT code", "energy_above_hull_meV_per_atom": 26, "magnetic_order_without_4f_moments": "none"}, "notes_on_the_results": {"notes": ["Within 1.5 eV of the Fermi level the density of states, per eV and atom and averaged over about 0.1 eV, is highest (1.72) at +1.05 eV. Within 1.5 eV of the Fermi level it is lowest (0.98) at −1.25 eV."]}, "run_times": {"this_property": ["Our DFT code, r²SCAN single point with density of states (16 atoms, 105 k-points, 585-point k-mesh for the density of states): 55 s on 16 vCPUs (AMD EPYC)."]}}